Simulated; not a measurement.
{"formula": "Ru2NbGa", "space_group": "Fm-3m", "property": "Bader charges", "method": {"name": "r²SCAN, with Bader's analysis of the density", "program": "our DFT code", "known_error": "In our tests on over 100 crystals, our DFT code's and VASP's mean charges of an element differed by 0.01 e in the median, and by about 0.3 e at most, in perchlorates, where our DFT code's match a calculation with all the electrons."}, "notes": ["A Bader charge is not an oxidation state: in a salt it's usually smaller, and in an alloy it also counts how the atoms share the space.", "Our own script averages the atoms' charges, and gives any maximum of the density on a bond between two like atoms of a non-metal or metalloid to those atoms.", "Electrons between the atoms, as in an electride, count as an atom's unless the density has a maximum there."], "values": {"mean_charges_e": {"Ru": -0.84, "Nb": 1.36, "Ga": 0.32}, "mean_basin_volumes_Å3": {"Ru": 17.1, "Nb": 12.2, "Ga": 11.9}}, "structure": {"cell": {"a": 6.157}, "sites": [["Ru", "8c", 0.25, 0.25, 0.25], ["Nb", "4a", 0, 0, 0], ["Ga", "4b", 0.5, 0.5, 0.5]], "relaxed_in": "r²SCAN", "starting_structure": "a calculated one from the Open Quantum Materials Database"}, "ground_state": {"method": "r²SCAN", "program": "our DFT code", "energy_above_hull_meV_per_atom": 0, "magnetic_order": "none"}, "run_times": {"this_property": ["Our DFT code, r²SCAN single point with Bader charges (4 atoms, 15×15×15 k-mesh): 11 s on 4 vCPUs (AMD EPYC)."]}}